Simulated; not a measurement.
{"formula": "Pd9AuIn2", "space_group": "P4/mmm", "property": "optical response and colour of a metal", "method": {"name": "r²SCAN", "program": "dft", "known_error": "In our tests on 21 metals, its reflectance near 633 nm missed the measured one by 4 percentage points in the median, but by 19 to 28 in copper, TiN and AuAl₂, and in an earlier test by 38 in VN."}, "notes": ["The spectrum is that of independent particles, without local fields or spin–orbit coupling. The free electrons' damping isn't calculated, but taken as 0.1 eV. The transitions between bands are smeared by 0.1 eV, and their lifetimes, which would smooth peaks and dips, are left out.", "A reflectance is a flat surface's at normal incidence, and the colour is that of its mirror reflection in daylight. They and ε are means over polarisations. The film is free-standing and has that mean ε, and the sunlight is AM1.5G. The sphere is far smaller than the wavelength, and a value for a range is a mean over photon energy.", "The lowest plasmon is taken as the first energy at which ε₁ rises through zero with an ε₂ under 2, or under 5 if that zero is sharp."], "values": {"unscreened_plasma_energy_of_free_electrons_eV": 4.03, "least_unscreened_plasma_energy_over_polarisations_eV": 3.86, "polarisation_of_plasmon_and_onset": "none, as they are those of the mean ε", "lowest_plasmon_eV": null, "interband_onset_eV": null, "reflectance_percent": {"450 nm": 54, "550 nm": 61, "633 nm": 64, "650 nm": 65}, "permittivity_at_633_nm": {"ε1": -9.3, "ε2": 17}, "interband_ε2": {"0.5 eV": 144, "0.75 eV": 64, "1 eV": 38, "1.25 eV": 29, "1.5 eV": 23, "2 eV": 17, "3 eV": 10, "5 eV": 5.5}, "plasmonic_quality_−ε1/ε2_at_633_nm": 0.54, "colour_CIELAB": {"L*": 82, "a*": 0, "b*": 6, "C*": 6}, "sunlight_absorbed_by_an_opaque_piece_percent": 33, "daylight_through_a_10_nm_film_percent": 28, "width_of_hyperbolic_range_eV": 0.0, "absorption_of_a_small_sphere_in_water_um2_per_um3": {"400 to 700 nm": 20, "700 to 1350 nm": 4.4}, "mean_interband_ε2_from_800_to_2500_nm": 51}, "structure": {"cell": {"a": 4.009, "c": 11.806}, "sites": [["Pd", "1a", 0, 0, 0], ["Pd", "2e", 0, 0.5, 0.5], ["Pd", "2g", 0, 0, 0.3324], ["Pd", "4i", 0, 0.5, 0.1663], ["Au", "1c", 0.5, 0.5, 0], ["In", "2h", 0.5, 0.5, 0.3323]], "relaxed_in": "r²SCAN", "starting_structure": "a calculated one from the Alexandria database"}, "ground_state": {"method": "r²SCAN", "program": "dft", "energy_above_hull_meV_per_atom": 21, "magnetic_order": "none"}, "notes_on_the_results": {"notes": ["The free electrons' plasma energy is 4.03 eV (4.1 across c and 3.9 along c). The mean ε₁ first rises through zero at 6.89 eV, but with an ε₂ of 3.4 that is too damped to count as a plasmon. With such a loss a zero counts only if its width is under a fifth of its energy, and this one's width is more than that energy. The mean ε has no plasmon up to 24 eV.", "The mean ε₂ of the transitions between bands is already over 1 at 0.3 eV, the lowest energy that is looked at, so no onset is given.", "The absorption of a small sphere of it in water has no strong, clear peak between 0.5 and 5 eV, but rises to 90 μm² per μm³ by 5 eV. The sphere's plasmon needs ε₁ near −3.5 and a small ε₂.", "From 6.65 eV to 6.96 eV, ε₁ is negative for one polarisation and positive for another, and that is the widest of several such stretches. But to count as hyperbolic it has to be larger in size than ε₂ in both, and no such range is 0.05 eV wide. Within that stretch it comes nearest at 6.90 eV, where ε is 0.05 + 3.4i across c and −0.06 + 3.4i along c."]}, "run_times": {"this_property": ["r²SCAN single point with independent-particle optics (12 atoms, 324 k-points, 162-point k-mesh for the optics, 208 bands, k·p interpolation between the k-points): 5.4 min on 4 vCPUs (Intel Xeon)."]}}